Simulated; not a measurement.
{"formula": "NiPt6In", "space_group": "P4/mmm", "property": "Bader charges", "method": {"name": "r²SCAN, with Bader's analysis of the density", "program": "our DFT code", "known_error": "In our tests on over 100 crystals, our DFT code's and VASP's mean charges of an element differed by 0.01 e in the median, and by about 0.3 e at most, in perchlorates, where our DFT code's match a calculation with all the electrons."}, "notes": ["Sites are numbered by element in the order of the structure's list, and are given only where an element's atoms differ by 0.05 e or more.", "A Bader charge is not an oxidation state: in a salt it's usually smaller, and in an alloy it also counts how the atoms share the space.", "Our own script averages the atoms' charges, and gives any maximum of the density on a bond between two like atoms of a non-metal or metalloid to those atoms.", "Electrons between the atoms, as in an electride, count as an atom's unless the density has a maximum there.", "The values leave out spin–orbit coupling.", "The remaining notes are on the crystal's structure and ground state.", "r²SCAN can give a metal moments that are too large, or that the real one lacks, and can choose the wrong order."], "caution": "The crystal's structure or ground state is in some doubt; see the notes after the results.", "values": {"mean_charges_e": {"Ni": 0.62, "Pt": -0.29, "In": 1.15}, "charges_of_unlike_sites_e": {"Pt1": -0.16, "Pt2": -0.43, "Pt3": -0.29}, "mean_basin_volumes_Å3": {"Ni": 9.9, "Pt": 16.6, "In": 12.6}}, "structure": {"cell": {"a": 3.945, "c": 7.862}, "sites": [["Ni", "1a", 0, 0, 0], ["Pt", "1c", 0.5, 0.5, 0], ["Pt", "1d", 0.5, 0.5, 0.5], ["Pt", "4i", 0, 0.5, 0.2379], ["In", "1b", 0, 0, 0.5]], "relaxed_in": "r²SCAN", "starting_structure": "a calculated one from the Alexandria database"}, "ground_state": {"method": "r²SCAN", "program": "our DFT code", "energy_above_hull_meV_per_atom": 29, "magnetic_order": "antiferromagnetic", "kind_of_order_is_decided_in_this_method": false}, "notes_on_the_results": {"notes": ["The remaining notes are on the crystal's structure and ground state.", "The magnetic order is undecided, since the lowest states are too close to rank with confidence.", "In its magnetic order, a distortion strains the crystal by up to 0.3% and shifts atoms by up to 0.02 Å, which is averaged out in the structure that is given."]}, "run_times": {"this_property": ["Our DFT code, r²SCAN single point with Bader charges (32 atoms, 200 k-points, spin-polarised): 9.0 min on 16 vCPUs (Intel Xeon)."]}}